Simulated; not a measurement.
{"formula": "C4H9NO3", "space_group": "P2_12_12_1", "property": "spin–orbit splittings at the band edges", "method": {"name": "r²SCAN with spin–orbit coupling", "program": "dft", "known_error": "In our tests on 11 semiconductors with no atom heavier than tellurium, r²SCAN's split-off energies were typically 5% under the measured ones (in Carrier and Wei, arXiv:cond-mat/0403409), while its gaps are usually too narrow, and its spin splittings have had only one test against measurement (Sakano et al., arXiv:1205.3005)."}, "notes": ["The bands, and so the gap, were made self-consistent with spin–orbit coupling, with no atom moved.", "Coordinates of k are in the reciprocal axes of the conventional cell.", "The remaining notes are on the crystal's structure and ground state.", "In a crystal of molecules, the gap in r²SCAN+rVV10 was typically 35 to 45% narrower than by G₀W₀ in our tests."], "structure": {"cell": {"a": 5.068, "b": 7.479, "c": 13.552}, "sites": [["C", "4a", 0.0567, 0.0792, 0.2492], ["C", "4a", 0.0795, 0.4174, 0.4548], ["C", "4a", 0.1497, 0.1532, 0.1499], ["C", "4a", 0.1786, 0.0084, 0.0709], ["H", "4a", 0.0398, 0.3264, 0.7964], ["H", "4a", 0.0085, 0.2514, 0.1232], ["H", "4a", 0.0089, 0.73, 0.5936], ["H", "4a", 0.0474, 0.3297, 0.5181], ["H", "4a", 0.128, 0.6296, 0.6936], ["H", "4a", 0.154, 0.3369, 0.3938], ["H", "4a", 0.1773, 0.091, 0.5973], ["H", "4a", 0.2285, 0.5163, 0.4754], ["H", "4a", 0.2033, 0.9791, 0.4293], ["O", "4a", 0.1876, 0.5553, 0.2411], ["O", "4a", 0.2171, 0.8995, 0.4877], ["O", "4a", 0.2321, 0.0466, 0.3118], ["N", "4a", 0.0937, 0.7532, 0.6614]], "relaxed_in": "r²SCAN+rVV10", "starting_structure": "a measured one from the Crystallography Open Database"}, "values": {"r²SCAN_gap_without_the_coupling_eV": 5.66, "r²SCAN_gap_with_the_coupling_eV": 5.66, "valence_top_at": "Γ", "conduction_bottom_at": "near k = (0.21, 0.12, 0)", "valence_spin_splitting_meV": 0, "valence_spin_splitting_coefficient_α_eV_Å": "under 0.05", "conduction_spin_splitting_meV": 0}, "ground_state": {"method": "r²SCAN+rVV10", "program": "dft", "energy_above_hull_meV_per_atom": 108, "magnetic_order": "none"}, "notes_on_the_results": {"notes": ["Without the coupling, neither edge is a threefold level that lies clear of the other bands, so no split-off energy is given.", "Spins at the valence edge: the band's two branches lie within 1 meV of each other. Near Γ they have no splitting that is linear in k, or one with a coefficient under 0.05 eV Å.", "Spins at the conduction edge: the band's two branches lie within 1 meV of each other. The edge is a valley away from the k-points at which time reversal makes them meet, so it has no linear coefficient."]}, "run_times": {"this_property": ["r²SCAN single point, 2 runs (68 atoms): 14 s (24 k-points) and 29 s (80 k-points) on 16 vCPUs (Intel Xeon).", "r²SCAN single point with band energies, 3 runs (68 atoms, 24 k-points): from 17 s (bands at 7 k-points) to 36 s (bands at 43 k-points) on 16 vCPUs (Intel Xeon), summing to 84 s.", "r²SCAN+SOC single point with band energies (68 atoms, 24 k-points, with a search for the band edges over many further k-points): 3.5 min on 16 vCPUs (Intel Xeon).", "Together these used 89 vCPU-minutes."]}}